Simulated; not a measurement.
{"formula": "Eu3O(OH)4", "space_group": "P-3m1", "property": "electric field gradients and quadrupole couplings", "method": {"name": "r²SCAN+rVV10", "program": "dft", "known_error": "In our tests on 74 crystals, none a known magnet or with a U, 83 quadrupole couplings lay typically 10% from the measured ones, but small ones can be far off, and in four salts with nearly degenerate d orbitals Fe's Mössbauer splittings were mostly 1.6 to 3 times too large."}, "notes": ["The gradients are for atoms at rest. Vzz is the tensor's principal value of largest size. A coupling is the size of eQVzz/h, for the isotope's tabulated quadrupole moment Q (Stone, IAEA, INDC(NDS)-0833, 2021). A site's number counts its element's sites in the structure's order.", "Spin–orbit coupling is left out, which can move the gradients at and beside Eu. In our tests it moved some heavy elements' by next to nothing, and Bi's in Bi₂Se₃ by over half.", "We haven't compared a gradient at Eu with measurement, so the known error doesn't cover it.", "The gradients are those of the magnetic state, whose order, uneven filling of the orbitals or slight distortion can give a site a gradient or an asymmetry that the structure's symmetry forbids. Where it makes a site's atoms differ, the largest is given. An NQR line leaves out the hyperfine field of that order, which would split it.", "Our tests had no ²H. Where water or a CH₃, NH₃ or NH₄ group turns, a measured coupling is an average, and can be far smaller.", "The remaining notes are on the crystal's structure and ground state.", "r²SCAN can make the volume of a compound of divalent Eu 5% too small.", "Going by its formulas, the lowest mixture of competing phases holds more trivalent Eu than the crystal does. r²SCAN binds that ion too weakly, and so puts the crystal too low against that mixture, by up to about 130 meV per atom."], "caution": "The crystal's structure or ground state is in some doubt; see the notes after the results.", "structure": {"cell": {"a": 3.706, "c": 13.046}, "sites": [["Eu", "1a", 0, 0, 0], ["Eu", "2d", "1/3", "2/3", 0.3923], ["O", "1b", 0, 0, 0.5], ["O", "2d", "1/3", "2/3", 0.0945], ["O", "2d", "1/3", "2/3", 0.7054], ["H", "2d", "1/3", "2/3", 0.1684], ["H", "2d", "1/3", "2/3", 0.7794]], "relaxed_in": "r²SCAN+rVV10", "starting_structure": "a calculated one, made by putting other elements into a structure from the Materials Project or the Crystallography Open Database and relaxing it with the learned potential PET-OMat"}, "values": {"sites": {"Eu1": {"Vzz_1e21_V_per_m2": 7.84, "asymmetry": 0.0, "isotope": "151Eu", "quadrupole_coupling_size_MHz": 171, "highest_NQR_line_MHz": 51.3}, "Eu2": {"Vzz_1e21_V_per_m2": 6.37, "asymmetry": 0.0, "isotope": "151Eu", "quadrupole_coupling_size_MHz": 139, "highest_NQR_line_MHz": 41.7}, "O1": {"Vzz_1e21_V_per_m2": -0.64, "asymmetry": 0.0, "Vzz_axis": "along c", "isotope": "17O", "quadrupole_coupling_size_MHz": 0.398, "highest_NQR_line_MHz": 0.119}, "O2": {"Vzz_1e21_V_per_m2": 13.2, "asymmetry": 0.0, "Vzz_axis": "along c (towards a neighbouring H)", "isotope": "17O", "quadrupole_coupling_size_MHz": 8.15, "highest_NQR_line_MHz": 2.45}, "O3": {"Vzz_1e21_V_per_m2": 13.0, "asymmetry": 0.0, "Vzz_axis": "along c (towards a neighbouring H)", "isotope": "17O", "quadrupole_coupling_size_MHz": 8.06, "highest_NQR_line_MHz": 2.42}, "H1": {"Vzz_1e21_V_per_m2": 4.56, "asymmetry": 0.0, "isotope": "2H", "quadrupole_coupling_size_MHz": 0.315, "highest_NQR_line_MHz": 0.236}, "H2": {"Vzz_1e21_V_per_m2": 4.48, "asymmetry": 0.0, "isotope": "2H", "quadrupole_coupling_size_MHz": 0.31, "highest_NQR_line_MHz": 0.232}}}, "ground_state": {"method": "r²SCAN+rVV10", "program": "dft", "energy_above_hull_meV_per_atom": 78, "magnetic_order": "ferromagnetic", "kind_of_order_is_decided_in_this_method": false}, "notes_on_the_results": {"notes": ["By Löwdin's projections, O1's p orbital along the axis of Vzz holds 1.65 electrons, and the two across it 1.64 each on average; O2's p orbital along the axis of Vzz holds 1.45 electrons, and the two across it 1.79 each on average; O3's p orbital along the axis of Vzz holds 1.46 electrons, and the two across it 1.79 each on average. These counts move charge from anions to cations, so they compare only between sites with like neighbours, and to about 0.03 electron. In our tests such counts followed large changes of a gradient, but not always those of about 10%.", "At Eu1, Eu2, H1 and H2, a coarser mesh of k-points may change the gradient by up to a quarter, or by 0.04 × 10²¹ V/m² where it is small.", "The remaining notes are on the crystal's structure and ground state.", "The crystal's relaxation moved far from the starting structure.", "The magnetic order is undecided, since the lowest states are too close to rank with confidence.", "r²SCAN puts europium's filled 4f states too high, which often closes a gap, and then makes its magnetic order unreliable. In that functional the crystal's electrons nearly fill whole bands, so the real one may well be a semiconductor.", "r²SCAN+rVV10 can choose the wrong magnetic order in a metal."]}, "run_times": {"this_property": ["r²SCAN+rVV10 single point with electric field gradients, 2 runs (12 atoms, spin-polarised): 35 s (676 k-points) and 44 s (1,445 k-points) on 16 vCPUs (Intel Xeon).", "r²SCAN+rVV10 single point (12 atoms, 676 k-points, spin-polarised): 37 s on 16 vCPUs (Intel Xeon).", "Together these used 31 vCPU-minutes."]}}